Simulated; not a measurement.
{"title": "On fluorinated wurtzite ZnO(10-10), with 11.9 F per nm², NbCl₅ hands one Cl to one Zn atom, and leaves with one of the surface's halogen atoms", "sort": "barrier of a ligand exchange", "process": "A model of a step in thermal atomic layer etching. Materials and reagents are varied systematically, so this pair needn't be a known or workable etch.", "equation": "F* + NbCl₅ → Cl* + NbFCl₄", "notation": "A star marks what is bound to the surface. Each gas is the one written molecule, though some would condense or form dimers, as those of Al and Ga do strongly.", "surface": "fluorinated wurtzite ZnO(10-10), with 11.9 F per nm². The reacting atom is one of the top Zn atoms, chosen for its bonds to F. It starts with 4 F and 1 O as neighbours, of which no F is terminal. Only paths that hand the ligand to that atom were searched.", "series": [{"series": "On fluorides and fluorinated surfaces, NbCl₅ hands one Cl to a metal atom, and leaves with one of the surface's halogen atoms", "what_changes": "the surface", "here": "fluorinated wurtzite ZnO(10-10), with 11.9 F per nm²"}, {"series": "On fluorinated wurtzite ZnO(10-10), with 11.9 F per nm², a reagent hands one Cl to one Zn atom, and leaves with one of the surface's halogen atoms", "what_changes": "the reagent", "here": "NbCl₅"}], "method": {"slab": "The slab was cut from the bulk crystal, with 4 bilayers, of which the lowest 2 are held. Some of the top layer's O were each exchanged for two F, at places that were sought with the learned potential PET-MAD and ranked in r²SCAN+rVV10. That layer is an oxyfluoride, with about a quarter of the F below the surface. Its back has the same ending, which is held too. For this record DFT relaxed all but the 72 held atoms of the slab's 144 (Zn₆₄O₄₈F₃₂), in a periodic cell of 12.23 by 12.23 Å at 116° (1.34 nm²) that is 30 Å high.", "dft": "Plane-wave PAW DFT, with a cutoff of 570 eV (around which the plane waves fade out), the Γ point alone, Gaussian smearing of 0.02 eV and a dipole correction. Each gas is one molecule in a box, at the same cutoff. Structures were converged on r²SCAN+rVV10's own forces, to 0.03 eV/Å unless a doubt says otherwise, by our optimiser, in which a learned potential only chooses the next point. Each energy is then a single point with a search for lower electronic states, magnetic ones included. The values in HSE06-D3(BJ), rev-vdW-DF2, RPBE and ωB97M-V are such single points on r²SCAN+rVV10's structures, and not those methods' own minima or saddles. RPBE has no dispersion term, so can put a state that dispersion binds, as it does a large adsorbed molecule, far too high.", "search": "Paths were searched with the potential PET-MAD (PET-MAD-S 1.6, learned from r²SCAN without spin), with D3(BJ) added. From 80 choices of reacting atoms it relaxed 244 poses with the bonds half made, tried to climb from 43 of them to saddles, and drove the bonds from 20 other starts, and found 26 paths, repeats included. The choices were of these sorts: Nb goes to a bridging F of the same Zn atom; Nb goes to a bridging F that isn't bonded to that Zn atom. 4 of the lowest paths were then tried in the DFT run that gave the path that was first chosen. A lower path, or another reaction altogether, may exist. Any barrier between the gas and the path's start wasn't searched for in DFT. Where a path's products lie above its saddle, it was ranked mostly by their energy in the potential. The potential also searched for deeper bound states, from about 30 starts in which the ligand had already passed.", "zero_point_terms": "They are harmonic, from the vibrations of 15 atoms at and around the reacting bonds, with all the others held.", "warnings": "The optimiser's points go through the program's interface for dynamics, which can warn of a trajectory's energy whenever the search jumps to an unrelated structure. A real change of electronic state at a given structure shows against its single point, and is then listed as a doubt."}, "known_errors": ["This sort missed our check against the temperatures at which chlorosilanes begin to exchange Cl for F on fluoride powders, which tests only an order. Over 14 cases, the path's highest point over the free reagent in r²SCAN+rVV10 put 16 of 22 like pairs (73%) in the measured order, where the mark was 75% and chance gives 50%. No other reagent or sort of surface was tested. Si(CH₃)₄, which doesn't react, lay above SiCl₄ on 5 of the 5 fluorides that have both values, where the mark was 5 of 6. No single step's measured barrier was found.", "A search with twice the effort and another seed led DFT to a highest saddle or a product over 0.1 eV lower in 8 of 28 repeated cases (by up to 1.19 eV), and to another sort of outcome in 3. On bare oxides alone, it found a lower one in 4 of 7. A finer k-mesh changed 14 cases' energies by 0.003 eV on average (0.4% of their mean size), and by at most 0.01.", "Molecules and crystals passed our check of the changes between like cases, against measured or tabulated enthalpies, which include the vibrations that these energies lack. r²SCAN+rVV10's mean errors, with their shares of the enthalpies' mean size, were 0.17 eV (5%) for 19 sublimations of halides, 0.10 eV (9%) for 13 gaseous dimers and adducts, 0.31 eV (33%) for 9 gas reactions that each exchange two to four F for Cl (half of it from InF₃ alone) and 0.33 eV (35%) for 4 reactions that form gaseous acetylacetonates. In the first two groups its values mostly lie above the enthalpies. On r²SCAN+rVV10's structures the four shares were 4, 8, 50 and 52% in HSE06-D3(BJ); 11, 10, 39 and 46% in rev-vdW-DF2; 43, 42, 41 and 53% in RPBE; 4, 5, 35 and 24% in ωB97M-V.", "Energies are electronic ones, extrapolated to no smearing, with no zero-point, thermal or entropy terms and no spin–orbit coupling. They hold for this slab and coverage, and the slab's size wasn't varied for this case."], "doubts": ["Some of these results are doubtful; see the notes after them."], "reacting_bonds": {"site_and_mechanism": "Nb goes to a bridging F of the same Zn atom", "bonds_to_form": ["Cl149–Zn131", "Nb145–F144"], "bonds_to_break": ["Nb145–Cl149"], "bonds_free_to_break_or_stay": ["F144–Zn131", "F144–Zn133"]}, "outcome": "No saddle was found on this path. The atoms were dragged into the product's bonding, and fell out of it when they were let go. So as far as it was followed, this path needs only the rise to the products apart. The rest of the way to the gas wasn't calculated. Off this path, a larger rise is the leaving molecule's desorption (with any later settling of the surface), after the exchange, from the most strongly bound state that a separate search found. ", "values": [{"quantity": "rise with no saddle", "definition": "The energy of the products apart less that of the path's start. r²SCAN+rVV10 found no saddle on the way. The other methods didn't test for one.", "eV": {"r²SCAN+rVV10": 0.95, "HSE06-D3(BJ)": 0.88, "rev-vdW-DF2": 0.58, "RPBE": -0.77, "ωB97M-V": 0.92}, "agreement": "The slab's 4 methods with dispersion span 0.37 eV, or 39% of r²SCAN+rVV10's value. RPBE, without dispersion, has the opposite sign to r²SCAN+rVV10.", "zero_point_term_to_add_eV": {"r²SCAN+rVV10": -0.03}}, {"quantity": "largest rise", "definition": "Each method's own largest rise from one state to a later one, between the reactants and the products, among the path's states that it calculated. In r²SCAN+rVV10 it's from the path's start to the products apart.", "eV": {"r²SCAN+rVV10": 0.95, "HSE06-D3(BJ)": 0.88, "rev-vdW-DF2": 0.58, "RPBE": 0.1, "ωB97M-V": 0.92}, "agreement": "The slab's 4 methods with dispersion span 0.37 eV, or 39% of r²SCAN+rVV10's value.", "zero_point_term_to_add_eV": {"r²SCAN+rVV10": -0.03}}, {"quantity": "adsorption energy", "definition": "The energy of the path's start less that of the reactants apart. It's negative where the gas binds. That state is a chemically bound adduct, with Nb145–F144 formed. Only places near the reacting sites were searched.", "eV": {"r²SCAN+rVV10": -1.73, "HSE06-D3(BJ)": -1.67, "rev-vdW-DF2": -1.32, "RPBE": 0.1, "ωB97M-V": -1.73}, "agreement": "The slab's 4 methods with dispersion agree on the sign, and span 0.41 eV, or 24% of r²SCAN+rVV10's value. RPBE, without dispersion, has the opposite sign to r²SCAN+rVV10.", "zero_point_term_to_add_eV": {"r²SCAN+rVV10": 0.03}}, {"quantity": "reaction energy", "definition": "The energy of the products apart less that of the reactants apart. It's negative where the step releases energy. The surface after was relaxed from this path's end, and may not be in its lowest form.", "eV": {"r²SCAN+rVV10": -0.78, "HSE06-D3(BJ)": -0.78, "rev-vdW-DF2": -0.74, "RPBE": -0.67, "ωB97M-V": -0.81}, "agreement": "The slab's 4 methods with dispersion agree on the sign, and span 0.07 eV, or 9% of r²SCAN+rVV10's value. RPBE, without dispersion, has the same sign as r²SCAN+rVV10.", "zero_point_term_to_add_eV": {"r²SCAN+rVV10": 0.0}}, {"quantity": "reaction energy once the surface has settled", "definition": "The same equation's energy, with the surface after in the lowest form that a separate search found for the ligand on that atom. It was relaxed by DFT, at a cutoff of 570 eV throughout, and no path to it was calculated. This record's doubts don't cover that form.", "eV": {"r²SCAN+rVV10": -0.83, "rev-vdW-DF2": -0.77, "RPBE": -0.63, "HSE06-D3(BJ)": -0.84, "ωB97M-V": -0.85}, "agreement": "The slab's 4 methods with dispersion agree on the sign, and span 0.08 eV, or 10% of r²SCAN+rVV10's value. RPBE, without dispersion, has the same sign as r²SCAN+rVV10."}, {"quantity": "energy of the deepest bound state that a separate search found", "definition": "From the reactants apart. The potential proposed it, and DFT relaxed it. The way into it wasn't calculated. In it the exchange is done, and the molecule that is to leave is still adsorbed. It has the bonds Zn129–Cl150 2.34, Zn132–Cl146 2.26, Zn134–Cl146 2.29, Zn134–Cl150 2.40, F140–Nb145 1.86, F143–Nb145 1.97, Nb145–Cl147 2.23, Nb145–Cl148 2.31, Nb145–Cl149 2.28 and Nb145–Cl150 2.87 Å.", "eV": {"r²SCAN+rVV10": -2.46, "HSE06-D3(BJ)": -2.41, "rev-vdW-DF2": -2.0, "RPBE": -0.57, "ωB97M-V": -2.49}, "agreement": "The slab's 4 methods with dispersion agree on the sign, and span 0.49 eV, or 20% of r²SCAN+rVV10's value. RPBE, without dispersion, has the same sign as r²SCAN+rVV10."}, {"quantity": "rise from that state", "definition": "The energy of the leaving gas and the surface after the step, less that state's. It is the leaving molecule's desorption (with any later settling of the surface), after the exchange, from the most strongly bound state that a separate search found. It matters only if the molecule reaches that state. The other values count from the path's own states.", "eV": {"r²SCAN+rVV10": 1.67, "HSE06-D3(BJ)": 1.63, "rev-vdW-DF2": 1.26, "RPBE": -0.1, "ωB97M-V": 1.68}, "agreement": "The slab's 4 methods with dispersion span 0.42 eV, or 25% of r²SCAN+rVV10's value. RPBE, without dispersion, has the opposite sign to r²SCAN+rVV10."}], "notes": ["DFT also converged a saddle of a proposed path, at -1.02 eV from the reactants apart, which isn't on the path that is given."], "states": {"about": "All of these are r²SCAN+rVV10's, unless a key names another method. An atom's number is its place in the cell, and a bonded neighbour is any atom within about 1.3 times the sum of the covalent radii, which at a saddle can be a mere contact. Energies count from the surface before the step, with any arriving gas far away. A slab's gap and edges are those of the whole thin slab at its k-points, surface states and underside included, so they aren't the material's own. Where a molecule has no bound empty level, its LUMO is a state of its box. The dipole is the whole cell's, and is positive where its positive end is on top.", "in_order": [{"state": "the surface before the step", "is": "a minimum", "lengths_Å": {"F144–Zn131": 1.94, "F144–Zn133": 1.94}, "bonded_neighbours_Å": {"Zn131": "F139 1.92, F144 1.94, F122 2.08, F107 2.23, O117 2.01", "Zn133": "O125 1.90, O117 2.09, F144 1.94, F138 1.95", "F144": "Zn131 1.94, Zn133 1.94"}, "bader_charges_e": {"Zn131": 1.46, "Zn133": 1.41, "F144": -0.74}, "gap_eV": {"r²SCAN+rVV10": 1.79, "HSE06-D3(BJ)": 3.08}, "band_edges_from_the_vacuum_eV": {"r²SCAN+rVV10": {"highest_filled": -7.93, "lowest_empty": -6.14}, "HSE06-D3(BJ)": {"highest_filled": -8.88, "lowest_empty": -5.8}}, "dipole_e_Å": -0.04}, {"state": "the arriving gas", "is": "a molecule of NbCl₅", "lengths_Å": {"Nb145–Cl149": 2.27}, "bonded_neighbours_Å": {"Nb145": "Cl149 2.27, Cl148 2.27, Cl150 2.27, Cl147 2.32, Cl146 2.32", "Cl149": "Nb145 2.27"}, "bader_charges_e": {"Nb145": 2.41, "Cl149": -0.47}, "homo_lumo_gap_eV": {"r²SCAN+rVV10": 3.18, "HSE06-D3(BJ)": 4.05}}, {"state": "the path's start", "is": "a minimum", "energy_eV": -1.73, "lengths_Å": {"Cl149–Zn131": 2.35, "Nb145–F144": 1.97, "Nb145–Cl149": 2.92, "F144–Zn131": 3.59, "F144–Zn133": 4.04}, "bonded_neighbours_Å": {"Zn131": "F139 1.94, F122 2.02, F107 2.13, O117 2.01, Cl149 2.35", "Zn133": "O125 1.89, O117 2.04, F138 1.94, Cl149 2.38", "F144": "Nb145 1.97, Zn132 2.24", "Nb145": "F144 1.97, Cl148 2.23, Cl150 2.28, Cl147 2.31, Cl146 2.31, Cl149 2.92", "Cl149": "Zn131 2.35, Zn133 2.38, Nb145 2.92"}, "bader_charges_e": {"Zn131": 1.4, "Zn133": 1.35, "F144": -0.72, "Nb145": 2.53, "Cl149": -0.61, "sum over the atoms from the gas": 0.08}, "gap_eV": {"r²SCAN+rVV10": 1.8, "HSE06-D3(BJ)": 3.07}, "dipole_e_Å": 0.28, "other_bonds_since_the_reactants": "Zn132–F144 and Zn133–Cl149 formed"}, {"state": "the path's end", "is": "no minimum, but the point to which the atoms were dragged", "energy_eV": -1.04, "lengths_Å": {"Cl149–Zn131": 2.3, "Nb145–F144": 1.88, "Nb145–Cl149": 4.43, "F144–Zn131": 4.77, "F144–Zn133": 5.17}, "other_bonds_since_the_reactants": "Zn133–Cl149 formed"}, {"state": "the surface after the step", "is": "a minimum", "lengths_Å": {"Cl149–Zn131": 2.29}, "bonded_neighbours_Å": {"Zn131": "F139 1.93, F122 2.08, F107 2.19, O117 2.01, Cl149 2.29", "Zn133": "O125 1.90, O117 2.10, F138 1.96, Cl149 2.28", "Cl149": "Zn133 2.28, Zn131 2.29"}, "bader_charges_e": {"Zn131": 1.39, "Zn133": 1.34, "Cl149": -0.58}, "gap_eV": {"r²SCAN+rVV10": 1.79, "HSE06-D3(BJ)": 3.07}, "band_edges_from_the_vacuum_eV": {"r²SCAN+rVV10": {"highest_filled": -7.9, "lowest_empty": -6.12}, "HSE06-D3(BJ)": {"highest_filled": -8.85, "lowest_empty": -5.79}}, "dipole_e_Å": -0.03, "other_bonds_since_the_reactants": "Zn133–Cl149 formed"}, {"state": "the leaving gas", "is": "a molecule of NbCl₄F", "lengths_Å": {"Nb145–F144": 1.87}, "bonded_neighbours_Å": {"F144": "Nb145 1.87", "Nb145": "F144 1.87, Cl146 2.27, Cl147 2.27, Cl150 2.27, Cl148 2.32"}, "bader_charges_e": {"F144": -0.61, "Nb145": 2.54}, "homo_lumo_gap_eV": {"r²SCAN+rVV10": 3.64, "HSE06-D3(BJ)": 4.54}}]}, "structures": {"about": "Positions in Å of the reacting groups and the atoms that hold them, with the vacuum along +z. The minima and saddles are r²SCAN+rVV10's. The slab is periodic in its plane, so two bonded atoms may be printed a cell apart.", "the path's start": "F107 -1.08 4.86 15.75; O117 0.60 7.17 16.31; F122 1.67 4.55 16.60; O125 3.60 7.21 17.00; Zn131 0.10 5.55 17.38; Zn132 4.62 2.86 17.57; Zn133 1.98 7.97 17.59; F138 2.50 9.71 18.30; F139 -1.12 4.27 18.15; F144 3.23 4.27 18.60; Nb145 2.87 4.65 20.50; Cl146 4.32 6.42 20.17; Cl147 1.03 3.30 20.18; Cl148 4.24 3.16 21.43; Cl149 1.04 6.57 19.27; Cl150 1.99 5.60 22.38", "the surface after the step": "F107 -1.09 4.82 15.82; O117 0.63 7.12 16.28; F122 1.84 4.49 16.88; O125 3.61 7.21 17.06; Zn131 0.16 5.57 17.47; Zn132 4.61 2.84 17.47; Zn133 1.97 7.94 17.68; F138 2.49 9.74 18.26; F139 -0.96 4.19 18.24; Cl149 0.81 6.81 19.28", "the deeper bound state": "F107 -1.09 4.80 15.87; O117 0.62 7.15 16.31; F122 1.86 4.49 16.85; O125 3.66 7.20 17.03; Zn129 -4.33 8.28 17.36; Zn131 0.20 5.61 17.57; Zn132 -0.77 13.86 17.50; Zn133 2.01 7.92 17.65; Zn134 -2.47 10.65 17.62; F138 2.50 9.70 18.27; F139 -0.84 4.16 18.32; F140 -0.50 8.75 20.12; F143 -1.25 6.91 18.57; F144 1.38 6.53 18.83; Nb145 -1.60 7.29 20.47; Cl146 -2.20 12.62 18.75; Cl147 -0.18 5.82 21.38; Cl148 -3.44 5.93 20.19; Cl149 -2.39 8.26 22.38; Cl150 -3.39 9.19 19.29"}, "notes_on_the_results": {"doubts": ["In the path's start a ligand has all but passed to the reacting atom, so the adsorption energy includes most of its transfer.", "In the deeper bound state a second ligand has largely left its centre, and bridges two Zn at 2.9 Å from the Nb. So the rise from there includes taking it back."]}, "run_times": ["search for a molecule's low forms with the learned potential OrbMol-v2, 2 runs (6 atoms): 14 to 24 s each on 8 vCPUs (AMD EPYC, Intel Xeon).", "search for the step's paths with the learned potential PET-MAD and D3(BJ) (150 atoms): 7,332 s on 16 vCPUs (AMD EPYC).", "r²SCAN+rVV10 relaxation, with the learned potential PET-MAD choosing the steps, 16 runs (144 to 150 atoms): 44 to 295 s each on 16 vCPUs (AMD EPYC, AMD EPYC 9755, Intel Xeon, Intel Xeon 6975P-C).", "r²SCAN+rVV10 single point, with a search for lower electronic states, 20 runs (144 to 150 atoms): 71 to 353 s each on 16 vCPUs (AMD EPYC, AMD EPYC 9755, Intel Xeon, Intel Xeon 6975P-C).", "r²SCAN+rVV10 relaxation of a molecule in the DFT code, with the learned potential PET-MAD choosing the steps, 3 runs (6 atoms): 42 to 47 s each on 8 vCPUs (AMD EPYC, Intel Xeon).", "r²SCAN+rVV10 single point of a molecule in the DFT code, with a search for lower electronic states, 6 runs (6 atoms): 46 to 87 s each on 8 vCPUs (AMD EPYC).", "r²SCAN+rVV10 search for saddles and their ends in the DFT code, with the learned potential PET-MAD choosing the steps, 2 runs (150 atoms): 1,056 to 1,298 s each on 16 vCPUs (AMD EPYC, AMD EPYC 9755).", "rev-vdW-DF2 single point of a molecule in the DFT code, with a search for lower electronic states, 4 runs (6 atoms): 18 to 49 s each on 8 vCPUs (AMD EPYC, Intel Xeon).", "RPBE single point of a molecule in the DFT code, with a search for lower electronic states, 4 runs (6 atoms): 19 to 26 s each on 8 vCPUs (AMD EPYC, Intel Xeon).", "HSE06-D3(BJ) single point of a molecule in the DFT code, with a search for lower electronic states, 2 runs (6 atoms): 21 to 22 s each on 8 vCPUs (AMD EPYC).", "ωB97M-V single point of a molecule in the DFT code, with a search for lower electronic states, 2 runs (6 atoms): 48 to 125 s each on 8 vCPUs (AMD EPYC, Intel Xeon).", "rev-vdW-DF2 single point, with a search for lower electronic states, 4 runs (144 to 150 atoms): 48 to 76 s each on 16 vCPUs (AMD EPYC).", "RPBE single point, with a search for lower electronic states, 4 runs (144 to 150 atoms): 33 to 65 s each on 16 vCPUs (AMD EPYC, Intel Xeon).", "HSE06-D3(BJ) single point, with a search for lower electronic states, 3 runs (144 to 150 atoms): 15 to 19 s each on one H100.", "ωB97M-V single point, with a search for lower electronic states, 2 runs (144 to 150 atoms): 29 to 41 s each on one H100.", "rev-vdW-DF2 single points on 4 structures in the DFT code, with a search for lower electronic states (150 atoms): 366 s on 16 vCPUs (AMD EPYC).", "RPBE single points on 4 structures in the DFT code, with a search for lower electronic states (150 atoms): 313 s on 16 vCPUs (AMD EPYC).", "HSE06-D3(BJ) single points on 4 structures in the DFT code, with a search for lower electronic states (150 atoms): 59 s on one H200.", "ωB97M-V single points on 4 structures in the DFT code, with a search for lower electronic states (150 atoms): 127 s on one H200.", "r²SCAN+rVV10 force constants by finite differences in the DFT code, 5 runs (144 to 150 atoms): 589 to 1,447 s each on 16 vCPUs (AMD EPYC, Intel Xeon).", "r²SCAN+rVV10 force constants by finite differences in the DFT code, 2 runs (6 atoms): 137 to 239 s each on 8 vCPUs (AMD EPYC, Intel Xeon).", "search for bound states with the learned potential PET-MAD and D3(BJ), 2 runs (150 atoms): 332 to 472 s each on 16 vCPUs (AMD EPYC).", "HSE06-D3(BJ) single point, with a search for lower electronic states (144 atoms): 15 s on one H200.", "ωB97M-V single point, with a search for lower electronic states, 2 runs (144 atoms): 29 to 31 s each on one H200.", "search for low forms with the learned potential PET-MAD and D3(BJ) (144 atoms): 975 s on 16 vCPUs (AMD EPYC).", "r²SCAN+rVV10 relaxation of a molecule in the DFT code, with the learned potential OrbMol-v2 choosing the steps, 3 runs (6 atoms): 25 to 32 s each on 16 vCPUs (AMD EPYC).", "HSE06-D3(BJ) single point of a molecule in the DFT code, with a search for lower electronic states, 2 runs (6 atoms): 12 to 18 s each on one H200.", "ωB97M-V single point of a molecule in the DFT code, with a search for lower electronic states, 2 runs (6 atoms): 17 to 22 s each on one H200."]}